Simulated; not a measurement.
{"property": "hyperfine couplings of a paramagnetic defect, as ESR and ENDOR would see them", "host": "zinc-blende GaAs", "formula": "GaAs", "defect": "Sn on a site of Ga next to a vacancy of Ga", "symbol": "Sn_Ga–v_Ga", "charge": -1, "spin_S": "1/2", "method": "Every coupling is calculated by DFT, and not measured, in the plane-wave PAW program VASP 6.6.1 (a patched build), with the tensors as in Szász, Hornos, Marsman and Gali (Phys. Rev. B 88, 075202). Each is under its method's name: the screened hybrid HSE06; DD-PBE0, an unscreened hybrid with a share of 1/ε∞ = 0.086 of exact exchange (with ε∞ from r²SCAN in our DFT code); the meta-GGA r²SCAN; or the GGA PBEsol. With less exact exchange a trapped carrier tends to spread further. The cell has 216 sites, on r²SCAN's lattice from our DFT code, with one mean-value k-point, a cutoff of 400 eV and the PAW files As_GW, Ga_GW and Sn_d_GW. The starting structure and the spin came from an earlier search over sites, shapes and spins, in r²SCAN and HSE06 in our DFT code. HSE06 relaxed it at that spin, aiming at forces under 0.05 eV/Å. Each method was then made self-consistent at that one structure and spin, from HSE06's orbitals. To show the one k-point's error, which is probably smaller in the hybrids, PBEsol was also run on a 2×2×2 Monkhorst–Pack mesh. It leaves out the frozen core's polarisation at As, Ga and Sn. No quadrupole coupling is given for Ga, as the field gradient there depends too much on the PAW file or on spin–orbit coupling. The calculation is scalar-relativistic, with no spin–orbit coupling, and so has no g shift and no orbital term. It has no vibrations either. Nuclear spins, moments and abundances are from EasySpin's table, after Stone (IAEA INDC(NDS)-0658 and 0650).", "lab_check": "For nuclei other than transition-metal guests' own, the method passed its check against 73 measured couplings of 45 centres: HSE06's median error in a coupling's size was 7%, with 65 within 30%. DD-PBE0's was 7%, r²SCAN's 10% and PBEsol's 19%. HSE06's median error in 16 measured quadrupole couplings' sizes was 8%, and 58 of 71 centres had the point group of their source's model. Signs weren't checked, and many of the measured values were read from abstracts or from others' tables. Another 8 measured centres have no finished calculation.", "known_error": "In tests in HSE06 on a few centres, the largest coupling of the atom with the most spin changed by up to 7% in a cell twice as large (5 centres, in SiC, AlN, Si₃N₄ and HfO₂), by up to 3% with a higher cutoff and finer grids (9 centres), and by under 1% when relaxed further (10). In the first two of those tests, weaker couplings changed by up to 11% and 6%. All of those were at the Γ point. For five more centres in smaller cells of InGaZnO₄, In₂O₃ and ZnO, three of them at a mean-value point, the higher cutoff and finer grids changed none by over 4%. In narrower gaps the spin reaches further, and the errors are larger: for Se⁺ in Si, in PBEsol, 512 sites on a mesh changed the nearest Si's coupling by about 20%, and a weaker one by over a factor of two. Each PAW file was tested on a few small radicals or free ions, against all-electron X2C in PySCF in the same functional, with the coupling's operator by our own code. Each isotope below has VASP's error in a for the worst test with s-like spin, and for the worst with pure p or d spin, whose a comes from polarisation alone, where there was such a test. Those errors are percentages of the all-electron HSE06 value, and a positive one lies on the side away from zero. With p or d spin, much of r²SCAN's and PBEsol's difference from HSE06 in a is this error in the core's treatment, so b and the atoms' spins compare the functionals more fairly. The field gradients weren't tested in that way. Quadrupole couplings of B, Zn, Ga, Ge and In may be somewhat off. Searching 61 defects again, with three times the random moves, found a lower state at 7 of their 183 stable charges (4%).", "definitions": "Couplings are for H = S·A·I, with the state's whole spin S, and include the sign of the isotope's magnetic moment. The isotropic part a is the contact term. The axial part b is half of the dipolar principal value of largest size, so an axial tensor has a + 2b along its axis and a − b across it. At g = 2, 28.0 MHz splits a line by 1 mT. Vzz is the electric field gradient's principal value of largest size, and η is |Vxx − Vyy|/|Vzz|. In the methods other than HSE06, b and Vzz are from the principal values whose axes lie nearest to HSE06's. An atom's spin is the net spin, in electrons, of all the space that is nearer to it than to any other atom, so a vacancy's is shared among its neighbours. The parts by angular momentum are those within its PAW sphere, which misses much of a diffuse orbital and can take in some of a neighbour's. Places are in Å from the defect's middle. They and the axes are in the Cartesian frame of the primitive cell below. A small v is a vacancy.", "notes": ["In HSE06 12% of the net spin lies on the half of the cell's atoms that are furthest from the defect and from its main spins, so its couplings probably depend on the cell's size.", "In PBEsol on the mesh a level is partly filled, or a filled one lies above an empty one, so there the state isn't a gapped ground state at this spin.", "In PBEsol the largest coupling of the atom with the most spin differs between the one k-point and the mesh by 22% of the larger, so the other methods' values may be rough too."], "structure_in_HSE06": {"in_words": "One Sn lies on a 4-fold site of Ga, with 4 As at 2.58 to 2.61 Å. A 4-fold site of Ga is empty, 3.90 Å from the Sn.", "atoms_as_element_x_y_z_spin": ["Sn -1.38 1.37 -0.05 0.00", "As 0.26 -0.22 -1.24 0.01", "As 0.15 -2.60 1.34 0.05", "As 2.67 -2.60 -1.21 0.04", "As 2.75 -0.04 1.40 0.46", "As -2.90 -0.04 1.54 0.00", "As -2.94 2.95 -1.44 0.00", "As 0.02 2.92 1.52 0.00"]}, "spin_on_all_atoms_by_element": {"HSE06": {"As": 0.86, "Ga": 0.14, "Sn": 0.0}, "DD-PBE0": {"As": 0.85, "Ga": 0.15, "Sn": 0.0}, "r²SCAN": {"As": 0.86, "Ga": 0.14, "Sn": 0.0}, "PBEsol": {"As": 0.83, "Ga": 0.17, "Sn": 0.0}, "PBEsol on the mesh": {"As": 0.82, "Ga": 0.17, "Sn": 0.0}}, "isotopes": {"¹¹⁹Sn": {"I": "1/2", "γ/2π_MHz/T": -15.966, "natural_abundance_percent": 8.59, "tests_on_radicals": {"with s-like spin": {"all_electron_a_in_HSE06_MHz": -4108, "VASP's_error_percent": {"HSE06": -2, "r²SCAN": -3, "PBEsol": 4}}, "with pure p spin": {"all_electron_a_in_HSE06_MHz": -1134, "VASP's_error_percent": {"HSE06": -9, "r²SCAN": -22, "PBEsol": 8}}, "VASP's_error_in_b_in_HSE06_percent": 0}}, "⁷⁵As": {"I": "3/2", "γ/2π_MHz/T": 7.315, "Q_barn": 0.314, "natural_abundance_percent": 100.0, "tests_on_radicals": {"with s-like spin": {"all_electron_a_in_HSE06_MHz": 1127, "VASP's_error_percent": {"HSE06": 2, "r²SCAN": -3, "PBEsol": 3}}, "with pure p spin": {"all_electron_a_in_HSE06_MHz": -25.0, "VASP's_error_percent": {"HSE06": 43, "r²SCAN": 218, "PBEsol": -30}}, "VASP's_error_in_b_in_HSE06_percent": 1}}, "⁶⁹Ga": {"I": "3/2", "γ/2π_MHz/T": 10.248, "Q_barn": 0.171, "natural_abundance_percent": 60.108, "tests_on_radicals": {"with s-like spin": {"all_electron_a_in_HSE06_MHz": 1783, "VASP's_error_percent": {"HSE06": 1, "r²SCAN": -4, "PBEsol": 1}}, "with pure p spin": {"all_electron_a_in_HSE06_MHz": -310, "VASP's_error_percent": {"HSE06": 6, "r²SCAN": 39, "PBEsol": 2}}, "VASP's_error_in_b_in_HSE06_percent": 3}}}, "about_the_shells": "No symmetry was imposed on the runs. The approximate point group has those of the crystal's operations that keep the nearby atoms within 0.07 Å (0.2 Å in a flexible network, if its bonds match), and the main spins and their couplings within 15%, in HSE06 or on a mesh if one was run. Spins and tensors are averaged over it, since the supercell and its k-point often have less symmetry than the defect. Where they split like nuclei by more than that, the group found is too low. A shell is the nuclei of one element that lie about as far from the defect's middle and whose principal values match within about 5% of the largest, by symmetry or by chance. Its values are their mean, and its place, neighbours and axis are those of one of them. Only the defect's own atoms, those with the most spin and the most strongly coupled are given, and none that lies nearly as close to the defect's image in the next cell. The values are for one frozen structure, whose spin can be gathered on fewer atoms than ESR finds. A real centre that hops or tunnels between like distortions shows their average, and one on another of the host's sites may differ.", "approximate_point_group": "C1", "shells": [{"nucleus": "¹¹⁹Sn", "count": 1, "role": "the defect's own", "caution": "Some of these results are doubtful; see the notes after them.", "place_Å": "-1.38 1.37 -0.05", "from_the_nearest_atom_with_the_most_spin_Å": 4.6, "neighbours": "4 As at 2.58 to 2.61 Å", "spin_on_each_atom": {"HSE06": 0.0, "DD-PBE0": 0.001, "r²SCAN": 0.001, "PBEsol": 0.001, "PBEsol on the mesh": 0.002}, "isotropic_a_MHz": {"HSE06": 11.1, "DD-PBE0": 5.74, "r²SCAN": 3.44, "PBEsol": 0.67, "PBEsol on the mesh": 3.57}, "axial_b_MHz": {"HSE06": -0.84, "DD-PBE0": -1.29, "r²SCAN": -1.1, "PBEsol": -1.53, "PBEsol on the mesh": -1.68}, "principal_values_in_HSE06_MHz": [12.2, 11.8, 9.47], "axis_of_b_in_HSE06": "-0.52 0.77 0.36", "notes_on_the_results": {"caution": ["Between the one k-point and the mesh, PBEsol differs by over a third in this shell's largest hyperfine coupling, so every method is rough there."]}}, {"nucleus": "⁷⁵As", "count": 1, "role": "the one with the most spin in HSE06", "caution": "Some of these results are doubtful; see the notes after them.", "place_Å": "2.75 -0.04 1.40", "neighbours": "3 Ga at 2.45 to 2.46 Å", "spin_on_each_atom": {"HSE06": 0.465, "DD-PBE0": 0.362, "r²SCAN": 0.391, "PBEsol": 0.286, "PBEsol on the mesh": 0.236}, "spin_in_its_sphere_in_HSE06": {"s": 0.021, "p": 0.233, "d": -0.001}, "isotropic_a_MHz": {"HSE06": 399, "DD-PBE0": 305, "r²SCAN": 342, "PBEsol": 270, "PBEsol on the mesh": 210}, "axial_b_MHz": {"HSE06": 156, "DD-PBE0": 122, "r²SCAN": 133, "PBEsol": 95.3}, "principal_values_in_HSE06_MHz": [710, 244, 242], "axis_of_b_in_HSE06": "0.58 0.61 0.54", "quadrupole_coupling_eQVzz/h_MHz": {"HSE06": 89.1, "DD-PBE0": 52.6, "r²SCAN": 56.6, "PBEsol": 28.9, "PBEsol on the mesh": 9.14}, "η_in_HSE06": 0.06, "notes_on_the_results": {"caution": ["Between the one k-point and the mesh, PBEsol differs by over a third in this shell's quadrupole coupling, so every method is rough there."]}}, {"nucleus": "⁷⁵As", "count": 1, "place_Å": "0.15 -2.60 1.34", "from_the_nearest_atom_with_the_most_spin_Å": 3.65, "neighbours": "3 Ga at 2.42 to 2.45 Å", "spin_on_each_atom": {"HSE06": 0.054, "DD-PBE0": 0.058, "r²SCAN": 0.057, "PBEsol": 0.055, "PBEsol on the mesh": 0.068}, "spin_in_its_sphere_in_HSE06": {"s": 0.005, "p": 0.027, "d": 0.001}, "isotropic_a_MHz": {"HSE06": 116, "DD-PBE0": 104, "r²SCAN": 120, "PBEsol": 94.5, "PBEsol on the mesh": 120}, "axial_b_MHz": {"HSE06": 17.6, "DD-PBE0": 18.9, "r²SCAN": 18.9, "PBEsol": 18.0, "PBEsol on the mesh": 18.8}, "principal_values_in_HSE06_MHz": [152, 99.7, 97.9], "axis_of_b_in_HSE06": "0.63 0.74 -0.21", "quadrupole_coupling_eQVzz/h_MHz": {"HSE06": -48.2, "DD-PBE0": -44.9, "r²SCAN": -47.3, "PBEsol": -42.0, "PBEsol on the mesh": -29.6}, "η_in_HSE06": 0.16}, {"nucleus": "⁷⁵As", "count": 1, "place_Å": "2.67 -2.60 -1.21", "from_the_nearest_atom_with_the_most_spin_Å": 3.66, "neighbours": "3 Ga at 2.42 to 2.45 Å", "spin_on_each_atom": {"HSE06": 0.044, "DD-PBE0": 0.046, "r²SCAN": 0.045, "PBEsol": 0.043, "PBEsol on the mesh": 0.057}, "spin_in_its_sphere_in_HSE06": {"s": 0.004, "p": 0.022, "d": 0.001}, "isotropic_a_MHz": {"HSE06": 84.8, "DD-PBE0": 72.6, "r²SCAN": 86.5, "PBEsol": 63.0, "PBEsol on the mesh": 83.9}, "axial_b_MHz": {"HSE06": 14.4, "DD-PBE0": 15.2, "r²SCAN": 15.1, "PBEsol": 14.2, "PBEsol on the mesh": 14.9}, "principal_values_in_HSE06_MHz": [113, 71.1, 69.7], "axis_of_b_in_HSE06": "-0.17 0.75 0.63", "quadrupole_coupling_eQVzz/h_MHz": {"HSE06": -50.5, "DD-PBE0": -47.8, "r²SCAN": -49.9, "PBEsol": -44.8, "PBEsol on the mesh": -31.1}, "η_in_HSE06": 0.16}, {"nucleus": "⁷⁵As", "count": 1, "place_Å": "5.61 2.85 1.45", "from_the_nearest_atom_with_the_most_spin_Å": 4.07, "neighbours": "4 Ga at 2.45 to 2.48 Å", "spin_on_each_atom": {"HSE06": 0.047, "DD-PBE0": 0.046, "r²SCAN": 0.047, "PBEsol": 0.043, "PBEsol on the mesh": 0.033}, "spin_in_its_sphere_in_HSE06": {"s": 0.001, "p": 0.028}, "isotropic_a_MHz": {"HSE06": 22.0, "DD-PBE0": 16.2, "r²SCAN": 25.6, "PBEsol": 18.0, "PBEsol on the mesh": 14.2}, "axial_b_MHz": {"HSE06": 19.1, "DD-PBE0": 18.4, "r²SCAN": 18.9, "PBEsol": 16.8, "PBEsol on the mesh": 12.1}, "principal_values_in_HSE06_MHz": [60.3, 3.38, 2.38], "axis_of_b_in_HSE06": "0.63 0.68 0.37", "quadrupole_coupling_eQVzz/h_MHz": {"HSE06": 13.2, "DD-PBE0": 10.8, "r²SCAN": 11.1, "PBEsol": 8.36, "PBEsol on the mesh": 6.6}, "η_in_HSE06": 0.56}, {"nucleus": "⁷⁵As", "count": 1, "place_Å": "2.80 2.86 4.29", "from_the_nearest_atom_with_the_most_spin_Å": 4.09, "neighbours": "4 Ga at 2.45 to 2.48 Å", "spin_on_each_atom": {"HSE06": 0.045, "DD-PBE0": 0.043, "r²SCAN": 0.044, "PBEsol": 0.04, "PBEsol on the mesh": 0.031}, "spin_in_its_sphere_in_HSE06": {"s": 0.001, "p": 0.027}, "isotropic_a_MHz": {"HSE06": 17.8, "DD-PBE0": 12.3, "r²SCAN": 21.1, "PBEsol": 14.1, "PBEsol on the mesh": 11.2}, "axial_b_MHz": {"HSE06": 18.3, "DD-PBE0": 17.4, "r²SCAN": 18.0, "PBEsol": 15.8, "PBEsol on the mesh": 11.5}, "principal_values_in_HSE06_MHz": [54.4, -0.98, -0.12], "axis_of_b_in_HSE06": "0.38 0.68 0.62", "quadrupole_coupling_eQVzz/h_MHz": {"HSE06": 14.6, "DD-PBE0": 11.6, "r²SCAN": 12.1, "PBEsol": 8.64, "PBEsol on the mesh": 7.09}, "η_in_HSE06": 0.4}, {"nucleus": "⁷⁵As", "count": 1, "caution": "Some of these results are doubtful; see the notes after them.", "place_Å": "5.62 0.03 4.28", "from_the_nearest_atom_with_the_most_spin_Å": 4.07, "neighbours": "4 Ga at 2.45 to 2.48 Å", "spin_on_each_atom": {"HSE06": 0.038, "DD-PBE0": 0.036, "r²SCAN": 0.037, "PBEsol": 0.033, "PBEsol on the mesh": 0.029}, "spin_in_its_sphere_in_HSE06": {"s": 0.001, "p": 0.022}, "isotropic_a_MHz": {"HSE06": 18.9, "DD-PBE0": 13.7, "r²SCAN": 20.7, "PBEsol": 14.9, "PBEsol on the mesh": 12.0}, "axial_b_MHz": {"HSE06": 15.2, "DD-PBE0": 14.3, "r²SCAN": 14.8, "PBEsol": 13.0, "PBEsol on the mesh": 11.0}, "principal_values_in_HSE06_MHz": [49.3, 3.96, 3.4], "axis_of_b_in_HSE06": "0.63 0.47 0.62", "quadrupole_coupling_eQVzz/h_MHz": {"HSE06": 9.99, "DD-PBE0": 8.35, "r²SCAN": 8.25, "PBEsol": 7.93, "PBEsol on the mesh": 3.6}, "η_in_HSE06": 0.42, "notes_on_the_results": {"caution": ["Between the one k-point and the mesh, PBEsol differs by over a third in this shell's quadrupole coupling, so every method is rough there."]}}, {"nucleus": "⁶⁹Ga", "count": 1, "place_Å": "4.19 -1.39 2.85", "from_the_nearest_atom_with_the_most_spin_Å": 2.45, "neighbours": "4 As at 2.45 to 2.48 Å", "spin_on_each_atom": {"HSE06": 0.012, "DD-PBE0": 0.011, "r²SCAN": 0.009, "PBEsol": 0.011, "PBEsol on the mesh": 0.011}, "spin_in_its_sphere_in_HSE06": {"s": -0.003, "p": 0.002, "d": 0.007}, "isotropic_a_MHz": {"HSE06": -43.6, "DD-PBE0": -28.8, "r²SCAN": -31.3, "PBEsol": -14.5, "PBEsol on the mesh": -11.5}, "axial_b_MHz": {"HSE06": 3.34, "DD-PBE0": 2.63, "r²SCAN": 2.49, "PBEsol": 2.15, "PBEsol on the mesh": 2.3}, "principal_values_in_HSE06_MHz": [-48.6, -45.3, -36.9], "axis_of_b_in_HSE06": "0.62 -0.48 0.62"}], "agreement_between_methods": {"about": "Each is against HSE06. The overlap is 1 − Σ|s − s′|/Σ(|s| + |s′|) over all atoms, and is 1 where their spins are the same. The counts and the mean are over the shells above that have a principal value of 5 MHz or more in HSE06, and the mean is of the changes' sizes, in the principal value whose axis lies nearest to that of HSE06's largest.", "DD-PBE0": {"overlap_of_the_atoms'_spins": 0.89, "shells_with_the_same_sign_of_a": "8 of 8", "same_strongest_shell": true, "mean_change_in_the_largest_principal_value_percent": 19}, "r²SCAN": {"overlap_of_the_atoms'_spins": 0.91, "shells_with_the_same_sign_of_a": "8 of 8", "same_strongest_shell": true, "mean_change_in_the_largest_principal_value_percent": 15}, "PBEsol": {"overlap_of_the_atoms'_spins": 0.8, "shells_with_the_same_sign_of_a": "8 of 8", "same_strongest_shell": true, "mean_change_in_the_largest_principal_value_percent": 33}}, "host_crystal": {"space_group": "F-43m", "primitive_cell_Å": ["2.8340 -2.8341 0.0000", "-2.8340 0.0000 -2.8340", "2.8340 2.8341 0.0000"], "supercell_matrix": [[3, 6, 3], [3, 0, 3], [3, 0, -3]], "nearest_image_Å": 17}, "run_times": ["a rough start in PBEsol or PBEsol+U, an HSE06 relaxation, and the couplings in HSE06 and then in the three other methods, and in PBEsol on a mesh, in VASP (215 atoms): 9,384 s on 32 vCPUs (AMD EPYC)."]}